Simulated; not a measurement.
{"material": "amorphous SiO₂/largely crystalline HfO₂ with an oxide layer of Po, at 3.6×10¹⁴ cations/cm²", "family": "thinner and thicker dipole layers between amorphous silica and largely crystalline hafnia", "design": {"dopant": "Po", "codopant": null, "share": 50, "cations": 4}, "added_cations_1e14_per_cm2": {"Po": 3.63}, "method": "Learned potentials made this structure. NEP89 quenched the two films, and PET-MAD relaxed them, and then, with every mass set to 25 u, melted the middle of the stack at 5000 K, held it at 3200 K for 4.5 ps, cooled it to 1400 K in 9 ps and then to 100 K, and relaxed it. r²SCAN at 500 eV (PAW, Γ point, dipole correction) then relaxed it for up to 12 steps, towards 0.12 eV/Å. Atoms tagged 0 stayed where the potentials put them, and those tagged 2 moved as one body. The undoped stacks' and crystalline oxides' values were calculated beforehand in the DFT code, with the same PAW files. A threshold shift is the vacuum step of a blank, which is the same stack with a layer of HfO₂, less this stack's. The blank's layer has as many cations as this one. What HSE06 adds to the blank is taken from a blank with eight. No cell was tested for whether bonds still join the silica to the hafnia.", "check_against_measurements": "At this dose the method failed its check. With La, Al and Y, mean shifts from the blank were 0.165 V off, where predicting no shift gives 0.166, though the three came out in the measured order. From the stack with no layer, which wasn't the check's zero, they were 0.05 V off. The measured values were interpolated or scaled from other doses, and the other elements and quantities are unchecked at this one. No measured shift was compared for Po.", "limits": "There is no silicon channel, gate metal or fixed charge, and the layer was put at the interface by hand. The potentials have no explicit long-range electrostatics. PET-MAD's energies favour large dipoles more than r²SCAN's do, so it probably exaggerates differences between layers. The slab's free faces can set its gap. The melt's height is fixed by an assumed volume for each oxide, which the added thickness mostly repeats.", "note": "This is one small glass. Its step scatters from glass to glass by 0.6 to 1.2 V, depending on the layer, so only the mean of many is a prediction. A state's shares are as the DFT code divides it among the atoms, and another division would give other shares.", "zero_of_the_shifts": "The blank only adds HfO₂ to HfO₂, which should shift nothing, yet its vacuum step lies 0.21 ± 0.05 V from that of the stack with no layer, for an unknown cause. So the zero of these shifts is unsure by about that much, and those from the blank were mostly more negative than the measured ones.", "threshold_shift_of_all_cells_V": {"mean": -0.795, "standard_error": 0.072, "cells": 125, "mean_from_the_stack_with_no_layer": -0.567}, "r2SCAN": {"vacuum_step_hafnia_less_silica_eV": -0.96, "slab_gap_eV": 2.994, "highest_filled_state_shares": {"O": 0.95, "Si": 0.0, "Hf": 0.05, "Po": 0.0}, "lowest_empty_state_shares": {"O": 0.46, "Si": 0.02, "Hf": 0.04, "Po": 0.48}, "threshold_shift_V": -0.353, "largest_force_left_eV_per_angstrom": 0.036, "dopants": {"Po": {"effective_coordination_number": 4.11, "oxygen_bond_angstrom": 2.119, "share_of_its_oxygens_on_Si": 0.41, "share_of_its_oxygens_on_Hf": 0.76}}, "Si_O_Si_bridges": 42, "oxygens_on_one_Si": 12, "O_O_bonds": 0}, "structure_from_the_learned_potentials": {"cell_angstrom": [10.5, 10.5, 28.0], "elements": "O Si O Si O O O Si Si Si Si O O O O O O O Si O O O O O O O O Si Si O O O Si Si Si Si O O O O O Si O Si Si O O Si O O O Si Si Si O O Si O O O O O O O O O O Si Si O O Si O O O O Hf O Hf O Hf O O O O O O O Hf O O O O Hf O Hf Hf Hf Hf Hf O O O O O O O O Hf Hf O O O O O O O O Hf Hf O O Hf O Hf O O Hf O Hf O Hf O O Hf O Hf O Hf Hf O Hf O O O O Po Po Po O O O Po O O O", "tags": "111000110111011110001100110111010010110011110001111000000001000001000001122112111111121221121221221122221211112111222112122222222112112122121122111111111111", "positions_angstrom": [[1.9, 5.233, 14.755], [1.644, 2.398, 11.845], [6.304, 2.841, 9.662], [8.991, 2.382, 6.506], [5.299, 9.043, 7.405], [9.316, 6.219, 5.42], [2.666, 3.304, 12.686], [7.84, 0.694, 11.837], [4.609, 7.704, 7.988], [0.528, 4.81, 10.753], [6.297, 3.138, 13.182], [3.265, 9.501, 14.084], [9.418, 9.768, 7.768], [1.529, 7.526, 13.913], [7.08, 5.381, 9.893], [1.456, 7.438, 10.758], [4.479, 4.869, 9.788], [3.86, 3.095, 8.294], [1.38, 1.75, 6.865], [6.755, 5.609, 5.413], [0.928, 1.335, 12.819], [4.085, 7.735, 9.536], [10.026, 8.776, 5.419], [5.055, 3.831, 6.154], [5.939, 4.145, 11.944], [8.313, 1.253, 10.38], [8.08, 2.36, 7.86], [2.748, 8.36, 10.287], [0.873, 6.025, 13.784], [9.384, 7.826, 12.329], [10.437, 7.407, 7.618], [6.824, 1.782, 12.45], [5.292, 5.45, 6.086], [2.692, 6.386, 6.437], [2.471, 0.588, 9.453], [8.342, 5.941, 9.046], [5.544, 0.985, 16.831], [9.747, 5.454, 9.902], [0.071, 2.704, 6.779], [8.96, 0.892, 5.802], [1.91, 4.679, 9.867], [1.724, 9.114, 13.707], [0.397, 3.219, 11.15], [0.155, 8.315, 11.42], [9.948, 10.167, 6.27], [8.339, 5.241, 7.605], [8.464, 3.611, 5.587], [7.341, 1.697, 9.138], [6.959, 9.81, 11.683], [0.936, 9.41, 12.332], [5.056, 2.654, 14.149], [4.161, 2.634, 6.772], [5.199, 0.071, 7.92], [8.218, 5.172, 5.986], [0.951, 0.298, 6.267], [2.693, 2.35, 6.1], [10.4, 7.28, 5.987], [2.547, 5.174, 7.53], [3.906, 0.121, 8.899], [9.995, 8.904, 10.074], [8.208, 7.57, 8.887], [5.4, 6.366, 7.453], [3.919, 6.022, 5.403], [6.625, 0.3, 8.628], [1.715, 1.569, 8.429], [2.513, 1.448, 10.819], [4.995, 1.237, 6.794], [9.597, 8.398, 8.618], [3.162, 4.442, 8.858], [3.12, 7.67, 7.331], [1.366, 6.71, 5.586], [5.927, 4.306, 10.313], [7.172, 6.904, 14.507], [1.824, 9.703, 22.593], [1.825, 6.205, 22.597], [5.661, 7.979, 12.713], [4.217, 4.315, 18.505], [1.822, 2.703, 22.593], [1.146, 9.624, 17.143], [3.519, 3.558, 16.641], [6.84, 9.915, 16.377], [5.43, 6.088, 18.941], [2.601, 0.609, 17.463], [0.626, 4.383, 17.082], [8.423, 8.935, 15.318], [4.229, 4.455, 20.583], [5.691, 8.183, 16.829], [9.479, 4.461, 20.582], [2.975, 7.954, 22.169], [7.943, 10.175, 18.001], [5.023, 9.709, 18.934], [9.482, 7.953, 20.584], [8.491, 5.667, 17.256], [2.971, 0.954, 22.166], [6.75, 0.956, 20.78], [1.348, 6.302, 17.292], [0.389, 9.703, 21.064], [5.64, 6.205, 21.068], [4.428, 7.792, 18.379], [8.85, 6.963, 15.823], [9.476, 0.96, 20.581], [1.504, 4.455, 20.779], [9.515, 9.707, 22.532], [9.513, 2.708, 22.533], [0.311, 6.088, 18.932], [9.517, 6.205, 22.539], [8.361, 2.797, 17.808], [0.887, 9.96, 14.922], [1.66, 2.538, 17.34], [9.545, 4.434, 18.415], [6.754, 4.456, 20.777], [2.926, 2.764, 18.914], [0.178, 2.657, 18.935], [0.085, 1.032, 16.849], [4.225, 0.955, 20.583], [7.076, 6.205, 22.596], [4.266, 9.706, 22.541], [1.653, 2.385, 15.232], [4.306, 1.069, 18.463], [8.221, 0.956, 22.165], [0.237, 9.93, 18.862], [4.266, 6.202, 22.536], [8.225, 7.954, 22.167], [1.509, 7.954, 20.777], [2.972, 4.453, 22.167], [7.073, 2.707, 22.594], [6.756, 7.954, 20.779], [5.636, 2.706, 21.067], [7.075, 9.704, 22.594], [9.299, 0.959, 18.476], [3.145, 5.976, 18.026], [5.637, 9.704, 21.068], [0.688, 5.505, 12.25], [2.583, 8.279, 17.512], [0.386, 2.705, 21.064], [9.944, 6.026, 14.546], [8.223, 4.456, 22.167], [1.5, 0.954, 20.777], [3.275, 3.725, 14.555], [0.388, 6.206, 21.067], [5.513, 2.751, 18.89], [7.808, 8.7, 13.3], [4.231, 7.96, 20.586], [4.263, 2.704, 22.536], [7.422, 3.622, 14.266], [3.404, 8.947, 11.612], [5.13, 7.185, 14.64], [10.415, 1.337, 14.553], [4.828, 9.976, 12.684], [8.86, 0.109, 12.965], [1.906, 9.575, 9.557], [0.11, 7.8, 16.655], [6.785, 2.768, 16.181], [6.144, 9.701, 14.393], [7.815, 1.189, 15.616], [4.698, 5.239, 14.45]]}, "structure_after_r2SCAN": {"cell_angstrom": [10.5, 10.5, 28.0], "elements": "O Si O Si O O O Si Si Si Si O O O O O O O Si O O O O O O O O Si Si O O O Si Si Si Si O O O O O Si O Si Si O O Si O O O Si Si Si O O Si O O O O O O O O O O Si Si O O Si O O O O Hf O Hf O Hf O O O O O O O Hf O O O O Hf O Hf Hf Hf Hf Hf O O O O O O O O Hf Hf O O O O O O O O Hf Hf O O Hf O Hf O O Hf O Hf O Hf O O Hf O Hf O Hf Hf O Hf O O O O Po Po Po O O O Po O O O", "tags": "111000110111011110001100110111010010110011110001111000000001000001000001122112111111121221121221221122221211112111222112122222222112112122121122111111111111", "positions_angstrom": [[1.82, 5.096, 14.766], [1.412, 2.275, 11.69], [6.315, 2.822, 9.637], [8.991, 2.382, 6.506], [5.299, 9.043, 7.405], [9.316, 6.219, 5.42], [2.398, 3.177, 12.576], [7.772, 0.508, 11.746], [4.609, 7.704, 7.988], [0.5, 4.749, 10.64], [6.176, 2.91, 13.096], [3.24, 9.332, 13.989], [9.418, 9.768, 7.768], [1.533, 7.323, 13.732], [7.092, 5.364, 9.912], [1.407, 7.372, 10.68], [4.488, 4.851, 9.794], [3.86, 3.095, 8.294], [1.38, 1.75, 6.865], [6.755, 5.609, 5.413], [0.449, 1.345, 12.578], [4.077, 7.676, 9.526], [10.026, 8.776, 5.419], [5.055, 3.831, 6.154], [5.94, 4.029, 11.921], [8.312, 1.175, 10.361], [8.08, 2.36, 7.86], [2.693, 8.293, 10.188], [0.834, 5.842, 13.683], [9.365, 7.663, 12.229], [10.437, 7.407, 7.618], [6.699, 1.558, 12.338], [5.292, 5.45, 6.086], [2.692, 6.386, 6.437], [2.426, 0.501, 9.399], [8.342, 5.941, 9.046], [5.432, 0.648, 16.585], [9.752, 5.481, 9.848], [0.071, 2.704, 6.779], [8.96, 0.892, 5.802], [1.925, 4.687, 9.852], [1.719, 8.92, 13.593], [0.3, 3.145, 10.849], [0.121, 8.234, 11.364], [9.948, 10.167, 6.27], [8.339, 5.241, 7.605], [8.464, 3.611, 5.587], [7.355, 1.68, 9.13], [6.904, 9.63, 11.528], [0.89, 9.334, 12.275], [4.834, 2.392, 13.874], [4.161, 2.634, 6.772], [5.199, 0.071, 7.92], [8.218, 5.172, 5.986], [0.951, 0.298, 6.267], [2.693, 2.35, 6.1], [10.4, 7.28, 5.987], [2.547, 5.174, 7.53], [3.906, 0.121, 8.899], [9.978, 8.926, 10.068], [8.208, 7.57, 8.887], [5.4, 6.366, 7.453], [3.919, 6.022, 5.403], [6.625, 0.3, 8.628], [1.715, 1.569, 8.429], [2.364, 1.26, 10.819], [4.995, 1.237, 6.794], [9.597, 8.398, 8.618], [3.162, 4.442, 8.858], [3.12, 7.67, 7.331], [1.366, 6.71, 5.586], [5.937, 4.275, 10.299], [7.081, 6.611, 14.253], [1.767, 9.305, 22.337], [1.768, 5.807, 22.342], [5.566, 7.796, 12.522], [4.126, 3.943, 18.277], [1.765, 2.305, 22.338], [1.075, 9.229, 16.92], [3.41, 3.201, 16.442], [6.731, 9.563, 16.252], [5.356, 5.696, 18.668], [2.521, 0.217, 17.229], [0.511, 3.963, 16.822], [8.316, 8.614, 15.188], [4.172, 4.058, 20.328], [5.609, 7.732, 16.538], [9.421, 4.063, 20.327], [2.918, 7.556, 21.913], [7.821, 9.79, 17.877], [4.956, 9.308, 18.624], [9.425, 7.555, 20.328], [8.375, 5.266, 17.012], [2.914, 0.556, 21.91], [6.693, 0.558, 20.524], [1.299, 5.884, 16.958], [0.332, 9.305, 20.808], [5.582, 5.807, 20.812], [4.324, 7.382, 18.141], [8.736, 6.636, 15.659], [9.418, 0.562, 20.325], [1.447, 4.058, 20.523], [9.458, 9.309, 22.276], [9.456, 2.31, 22.278], [0.254, 5.679, 18.649], [9.46, 5.807, 22.284], [8.259, 2.43, 17.642], [0.813, 9.682, 14.779], [1.564, 2.144, 17.132], [9.495, 4.089, 18.184], [6.697, 4.059, 20.522], [2.847, 2.363, 18.692], [0.094, 2.277, 18.701], [0.002, 0.657, 16.668], [4.168, 0.557, 20.328], [7.019, 5.807, 22.341], [4.209, 9.308, 22.286], [1.537, 2.06, 15.021], [4.204, 0.682, 18.229], [8.164, 0.558, 21.91], [0.156, 9.528, 18.626], [4.209, 5.805, 22.281], [8.168, 7.556, 21.912], [1.452, 7.556, 20.522], [2.914, 4.055, 21.912], [7.016, 2.309, 22.339], [6.699, 7.556, 20.524], [5.578, 2.308, 20.812], [7.018, 9.306, 22.338], [9.221, 0.567, 18.265], [3.021, 5.602, 17.872], [5.58, 9.306, 20.813], [0.686, 5.341, 12.16], [2.54, 7.876, 17.167], [0.329, 2.308, 20.809], [9.872, 5.775, 14.367], [8.166, 4.058, 21.911], [1.443, 0.556, 20.521], [3.158, 3.46, 14.4], [0.331, 5.808, 20.812], [5.437, 2.369, 18.617], [7.699, 8.448, 13.134], [4.174, 7.563, 20.331], [4.206, 2.307, 22.28], [7.274, 3.281, 14.245], [3.3, 8.957, 11.497], [5.058, 6.907, 14.448], [10.252, 1.028, 14.416], [4.802, 9.791, 12.596], [8.738, -0.11, 12.913], [1.883, 9.473, 9.368], [0.019, 7.418, 16.459], [6.733, 2.39, 16.136], [6.094, 9.461, 14.257], [7.791, 0.829, 15.547], [4.616, 4.962, 14.418]]}, "run_times": ["melt and quench of 2 cells with the learned potential PET-MAD, 64 runs (156 atoms): 1,996 to 5,693 s each on 4 vCPUs (AMD EPYC, Intel Xeon).", "r²SCAN relaxation, 128 runs (156 atoms): 351 to 2,498 s each on 16 vCPUs (AMD EPYC, Intel Xeon).", "HSE06 single point, 4 runs (156 atoms): 860 to 1,402 s each on 16 vCPUs (AMD EPYC, Intel Xeon)."]}